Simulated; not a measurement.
{"formula": "Sr2Pd5Pt5", "space_group": "Pmmm", "property": "orbital make-up of the electronic states", "method": {"name": "r²SCAN, with Löwdin's projections of the states", "program": "our DFT code", "known_error": "In our tests on 61 crystals, our DFT code and VASP agreed within 0.05 eV on a centre and 1 point on a share nine times in ten, but another choice of orbitals often changes a share by 10 to 60% of itself, and typically moves a centre by 0.1 eV, or by 0.3 for an early metal's d and 0.7 for a metal's p."}, "notes": ["Our DFT code projects the states on free atoms' orbitals, made orthogonal by Löwdin's method, and our own script averages over energy, so counts and shares are approximate.", "A shell's centre is the mean energy of the middle 80% of its filled states, over all its element's atoms, and its marks are the means around their 10% and 90% points. Its count includes its share of the bonds, so a formally empty shell has one too.", "Energies are from the Fermi level, and states are counted down to −12 eV. A shell may have gaps between its marks, so its centre is a mean and needn't be a level. Weight in a distant band can pull a mark far out, and the centre too.", "Densities of states are of both spins, and are converged to about 5%, except beside narrow peaks and in dips. Those at the Fermi level are averaged over about 0.1 eV, so beside a steep edge they take in its tail.", "The rest of the states lies in shells that aren't named, such as most elements' outer s, or in no orbital, as between the atoms. Most metals' empty p shells aren't projected on, so their neighbours' counts and shares take in part of that weight.", "The empty d shell of Sr is projected on for the shares, and not for the counts.", "The d shell of Sr is wide enough to take in part of the neighbours' states, so its weight at the Fermi level can be too high.", "These states are calculated without spin–orbit coupling, which would split Pt 5d."], "values": {"filled_shells": {"Pd 4d": {"electrons_per_atom": 9.3, "centre_eV": -2.64, "lower_mark_eV": -4.7, "upper_mark_eV": -0.9}, "Pt 5d": {"electrons_per_atom": 9.0, "centre_eV": -3.04, "lower_mark_eV": -5.2, "upper_mark_eV": -0.9}}, "states_at_the_fermi_level_per_eV_per_atom": 0.65, "mean_states_per_eV_per_atom_in_ranges_from_the_fermi_level": {"−1.5 to 0 eV": 1.37, "−0.3 to 0 eV": 0.66, "0 to 0.3 eV": 0.71, "0 to 1.5 eV": 0.41}, "shares_at_the_fermi_level_percent": {"Pt 5d": 47, "Pd 4d": 39, "Sr 4d": 3, "the rest": 11}, "states_at_the_fermi_level_per_eV_per_atom_of_its_element": {"Sr 4d": 0.12, "Pd 4d": 0.61, "Pt 5d": 0.73}}, "structure": {"cell": {"a": 4.402, "b": 5.392, "c": 9.364}, "sites": [["Sr", "1a", 0, 0, 0], ["Sr", "1g", 0, 0.5, 0.5], ["Pd", "1d", 0.5, 0, 0.5], ["Pd", "2q", 0, 0, 0.3316], ["Pd", "2r", 0, 0.5, 0.167], ["Pt", "1f", 0.5, 0.5, 0], ["Pt", "4v", 0.5, 0.2487, 0.248]], "relaxed_in": "r²SCAN", "starting_structure": "a calculated one from the Alexandria database"}, "ground_state": {"method": "r²SCAN", "program": "our DFT code", "energy_above_hull_meV_per_atom": 0, "magnetic_order": "none"}, "notes_on_the_results": {"notes": ["Within 1.5 eV of the Fermi level the density of states, per eV and atom and averaged over about 0.1 eV, is highest (2.79) at −1.45 eV. It stays above half of that from −1.73 to −0.93 eV, which reaches beyond those 1.5 eV. Within 1.5 eV of the Fermi level it is lowest (0.20) at +1.35 eV."]}, "run_times": {"this_property": ["Our DFT code, r²SCAN single point with density of states, 2 runs (12 atoms, 224 k-points, 1,260-point k-mesh for the density of states): 32 to 46 s each on 16 vCPUs (AMD EPYC).", "Of these, the runs added for the analysis of the shells (methods run: r²SCAN) used 8.5 vCPU-minutes.", "Of these, the runs added for the analysis of the Fermi level (methods run: r²SCAN) used 12 vCPU-minutes.", "A calculation may also rest on runs that weren't added for it."]}}